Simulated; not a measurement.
{"material": "amorphous Hf₆₄Mg₂₆Al₁₀ oxide", "family": "amorphous high-κ oxides", "design": {"base": "Hf", "second": "Al", "second_percent": 10, "third": "Mg", "third_percent": 26, "fourth": null, "fourth_percent": 0, "nitrogen": 0}, "nominal_atomic_percent": {"Al": 3.72, "Hf": 23.79, "Mg": 9.67, "O": 62.83}, "method": "One cell of this glass, which learned potentials quenched from the melt and DFT then relaxed. One cell's values scatter about the glass's. Springs kept the hot anions from pairing. So fast a quench leaves more disorder than a real glass has, and the composition may really crystallise or unmix. VASP then calculated the cells in r²SCAN+rVV10 at one k-point, without spin. A cell counts as relaxed if no force is over 0.15 eV/Å. A learned potential proposes how the ions follow a strain or a field, and directions in which it slides are pinned. That can leave one cell's modulus a fifth too high. The moduli are Voigt's averages, an upper bound. Neighbours are counted within 1.32 times the cation's usual distance to its three nearest anions, and their means are over the cations. The mean bond length averages each kind of bond's median. The formation energy is from the elements' crystals and molecules, whose runs had their own cutoff and k-meshes, with no correction. The electrons' responses are plain r²SCAN's. The spectrum is of independent electrons on a finer mesh, with the empty bands raised by HSE06's shift. Tauc's line is fitted where α is 30,000 to 200,000 per cm, and no gap is given where it ends well below the cells' lowest transitions. The index is at 633 nm, from ε∞ in a finite field, with that spectrum's dispersion.", "check_against_measurements": {"summary": "Against measurements on dense films and bulk glasses of oxides and oxynitrides, this method's mean error, and its root-mean-square error in a change, were: density 1% low and 5% (45 cases); Young's modulus 18% low and 21% (29 cases); index 1% high and 3% (34 cases); dielectric constant κ 3% low and 37% (76 cases); Tauc gap 13% low and 23% (31 cases, and 1 with no value). Over amorphous materials of all sorts, they were 1% high and 2% for 50 bond lengths, and 1% high and 13% for 53 coordination numbers. No formation energy or thermal conductivity was compared.", "properties": {"density": {"bar": "met", "least_change_taken_as_resolved": "12%"}, "Young's modulus": {"bar": "missed, with an error in a change of 21% (23% among films), against a bar of 11% and 64% for predicting no change", "least_change_taken_as_resolved": "26%"}, "refractive index": {"bar": "missed, with an error in a change of 4.1% among films, against a bar of 3.5% and 19% for predicting no change", "least_change_taken_as_resolved": "7%"}, "dielectric constant κ": {"bar": "missed, with an error in a change of 37% (45% among films), against a bar of 15% and 90% for predicting no change", "least_change_taken_as_resolved": "57%"}, "Tauc gap": {"bar": "missed, with an error in a change of 23%, against a bar of 9% and 39% for predicting no change", "least_change_taken_as_resolved": "26%"}, "mean bond length": {"bar": "missed, with an error in a change of 2.7% among films, against a bar of 2% and 22% for predicting no change", "least_change_taken_as_resolved": "4%"}, "mean coordination number": {"bar": "missed, with an error in a change of 13% (15% among films), against a bar of 10% and 69% for predicting no change", "least_change_taken_as_resolved": "17%"}}}, "atoms_in_the_cell": {"Al": 4, "Hf": 24, "Mg": 10, "O": 64}, "density_g_per_cm3": 7.782, "youngs_modulus_gpa": 141.531, "mean_coordination": 5.895, "mean_bond_length_angstrom": 2.061, "formation_energy_ev_per_atom": -3.497, "static_dielectric_constant": 16.438, "refractive_index": 1.985, "tauc_gap_ev": 5.435, "bulk_modulus_gpa": 122.05, "shear_modulus_gpa": 54.155, "electronic_dielectric_constant": 3.836, "hse06_gap_between_levels_at_gamma_ev": 5.555, "failures": [], "structure_from_the_learned_potential": {"cubic_cell_side_angstrom": 10.665, "positions_angstrom": {"Al": [[8.714, 10.396, 7.906], [8.964, 9.793, 4.868], [8.679, 9.681, 10.508], [0.798, 0.546, 6.524]], "Hf": [[7.233, 3.208, 6.752], [4.042, 1.566, 10.228], [5.393, 3.09, 2.095], [2.631, 6.675, 9.208], [1.586, 2.397, 1.928], [8.224, 6.47, 6.216], [6.402, 10.387, 1.751], [9.048, 4.023, 1.597], [9.921, 4.275, 8.637], [6.276, 8.316, 4.312], [10.543, 1.274, 10.046], [9.337, 7.624, 2.421], [1.656, 6.331, 5.828], [5.631, 5.095, 8.79], [2.868, 2.543, 4.859], [6.27, 6.564, 1.63], [10.127, 3.729, 5.219], [6.038, 0.584, 4.97], [2.987, 7.29, 2.282], [4.715, 8.993, 10.076], [4.559, 5.412, 4.752], [8.33, 6.917, 9.454], [7.242, 2.384, 9.868], [2.161, 3.708, 7.876]], "Mg": [[0.643, 5.731, 0.413], [1.079, 9.203, 8.431], [0.978, 5.193, 3.116], [3.748, 0.639, 7.385], [5.351, 7.502, 7.02], [9.228, 0.88, 2.772], [3.204, 8.809, 5.881], [3.625, 10.587, 2.698], [1.74, 9.832, 0.539], [1.003, 9.632, 3.835]], "O": [[5.146, 9.766, 3.472], [4.605, 7.309, 8.836], [5.96, 1.35, 0.442], [10.621, 9.908, 10.374], [2.246, 9.161, 2.332], [2.487, 6.345, 0.564], [8.285, 0.066, 1.286], [5.3, 9.211, 5.968], [7.14, 8.206, 2.456], [1.517, 7.367, 7.621], [4.628, 7.639, 1.052], [4.535, 10.623, 8.971], [10.487, 0.094, 7.905], [0.552, 4.126, 1.492], [2.201, 10.165, 6.933], [5.654, 1.342, 2.995], [8.316, 5.805, 2.278], [8.461, 8.017, 4.911], [10.591, 1.437, 1.474], [2.697, 5.841, 3.734], [1.659, 8.134, 4.892], [6.963, 2.243, 5.102], [5.655, 4.519, 6.811], [0.476, 6.851, 2.128], [10.627, 5.681, 4.708], [1.985, 1.144, 0.095], [6.637, 6.141, 10.388], [6.965, 6.77, 7.837], [9.302, 2.936, 6.969], [3.602, 4.992, 8.594], [9.249, 2.919, 10.337], [2.289, 1.093, 3.397], [6.297, 6.578, 5.361], [4.4, 3.471, 3.977], [2.516, 8.708, 9.792], [8.656, 8.842, 8.791], [8.018, 10.344, 6.325], [8.513, 0.631, 9.454], [8.945, 7.991, 0.516], [3.336, 2.204, 8.447], [1.245, 3.354, 3.845], [8.301, 4.688, 5.487], [6.631, 9.285, 10.614], [5.549, 5.046, 2.613], [10.518, 0.061, 5.124], [3.558, 2.761, 1.299], [5.358, 3.442, 9.946], [6.641, 1.812, 8.021], [7.243, 3.358, 1.236], [4.194, 10.387, 0.872], [3.711, 6.846, 6.078], [1.154, 5.151, 9.239], [9.854, 9.416, 3.178], [7.642, 4.202, 8.701], [9.299, 3.012, 3.36], [4.766, 7.2, 3.51], [0.562, 4.63, 6.852], [0.639, 2.705, 8.858], [1.462, 2.153, 6.315], [4.187, 1.15, 5.589], [7.582, 10.405, 3.833], [2.933, 4.378, 5.939], [9.468, 5.464, 10.399], [9.417, 6.208, 7.851]]}}, "structure_relaxed_by_dft": {"cubic_cell_side_angstrom": 10.648, "positions_angstrom": {"Al": [[8.697, 10.381, 7.886], [8.956, 9.788, 4.846], [8.636, 9.661, 10.49], [0.8, 0.55, 6.519]], "Hf": [[7.219, 3.202, 6.741], [4.035, 1.56, 10.205], [5.379, 3.082, 2.089], [2.624, 6.66, 9.196], [1.577, 2.397, 1.927], [8.23, 6.459, 6.193], [6.38, 10.367, 1.757], [9.03, 4.025, 1.58], [9.901, 4.264, 8.622], [6.259, 8.313, 4.309], [10.522, 1.267, 10.02], [9.315, 7.623, 2.435], [1.663, 6.308, 5.803], [5.62, 5.088, 8.779], [2.867, 2.545, 4.851], [6.262, 6.563, 1.628], [10.128, 3.702, 5.228], [6.043, 0.586, 4.979], [2.971, 7.284, 2.305], [4.704, 8.97, 10.073], [4.572, 5.397, 4.755], [8.31, 6.907, 9.438], [7.229, 2.37, 9.855], [2.162, 3.705, 7.867]], "Mg": [[0.633, 5.74, 0.417], [1.092, 9.181, 8.403], [0.963, 5.189, 3.115], [3.764, 0.63, 7.375], [5.356, 7.486, 7.011], [9.212, 0.886, 2.748], [3.212, 8.792, 5.866], [3.614, 10.58, 2.69], [1.719, 9.808, 0.536], [1.005, 9.632, 3.819]], "O": [[5.117, 9.751, 3.484], [4.608, 7.284, 8.83], [5.941, 1.355, 0.445], [10.585, 9.884, 10.363], [2.244, 9.157, 2.321], [2.485, 6.347, 0.572], [8.256, 0.088, 1.271], [5.306, 9.2, 5.982], [7.13, 8.205, 2.454], [1.53, 7.355, 7.594], [4.616, 7.645, 1.077], [4.526, 10.594, 8.963], [10.477, 0.097, 7.902], [0.547, 4.126, 1.485], [2.204, 10.151, 6.916], [5.652, 1.333, 2.989], [8.297, 5.806, 2.275], [8.483, 8.007, 4.882], [10.573, 1.443, 1.464], [2.688, 5.819, 3.743], [1.678, 8.12, 4.854], [6.967, 2.253, 5.078], [5.638, 4.517, 6.789], [0.476, 6.853, 2.138], [10.593, 5.676, 4.706], [1.98, 1.126, 0.084], [6.621, 6.127, 10.374], [6.963, 6.743, 7.821], [9.289, 2.911, 6.978], [3.594, 4.981, 8.587], [9.231, 2.908, 10.313], [2.272, 1.091, 3.397], [6.314, 6.564, 5.345], [4.414, 3.457, 3.977], [2.511, 8.694, 9.776], [8.637, 8.826, 8.762], [8.005, 10.337, 6.299], [8.488, 0.628, 9.431], [8.927, 7.973, 0.52], [3.336, 2.198, 8.42], [1.247, 3.358, 3.839], [8.306, 4.664, 5.513], [6.631, 9.255, 10.589], [5.521, 5.044, 2.6], [10.507, 0.058, 5.124], [3.541, 2.742, 1.304], [5.337, 3.435, 9.941], [6.608, 1.799, 8.001], [7.23, 3.352, 1.23], [4.205, 10.372, 0.878], [3.721, 6.832, 6.071], [1.143, 5.155, 9.227], [9.839, 9.433, 3.149], [7.616, 4.184, 8.69], [9.294, 3.019, 3.353], [4.754, 7.193, 3.524], [0.564, 4.614, 6.837], [0.647, 2.703, 8.848], [1.447, 2.159, 6.297], [4.18, 1.145, 5.573], [7.558, 10.376, 3.824], [2.934, 4.372, 5.93], [9.438, 5.445, 10.396], [9.404, 6.187, 7.84]]}}, "run_times": ["melt and quench on the learned potential PET-MAD-S 1.6 (with VASP's single points, to correct its pressure), 6 runs (100 to 102 atoms): 6,780 to 11,812 s each on 4 vCPUs (AMD EPYC).", "r²SCAN+rVV10 relaxation in VASP, 6 runs (100 to 102 atoms): 497 to 596 s each on 16 vCPUs (AMD EPYC).", "r²SCAN response to a field in VASP, 4 runs (100 to 102 atoms): 1,142 to 1,941 s each on 16 vCPUs (AMD EPYC).", "r²SCAN+rVV10 force constants in VASP, 4 runs (100 to 102 atoms): 482 to 960 s each on 16 vCPUs (AMD EPYC).", "r²SCAN+rVV10 elastic constants in VASP, 6 runs (100 to 102 atoms): 1,201 to 1,648 s each on 16 vCPUs (AMD EPYC).", "HSE06 levels in VASP, 4 runs (100 to 102 atoms): 208 to 283 s each on 16 vCPUs (AMD EPYC).", "r²SCAN optical spectrum in VASP, 4 runs (100 to 102 atoms): 559 to 1,010 s each on 16 vCPUs (AMD EPYC)."]}